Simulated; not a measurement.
{"property": "formation energy and charge levels of a defect in a 2D semiconductor or insulator", "host": "monolayer HfSe₂ (1T)", "formula": "HfSe2", "defect": "Pt on a site of Hf", "symbol": "Pt_Hf", "series": ["Atoms on a site of Hf, in monolayer HfSe₂, with what is put in changing", "Monolayers with Pt on the site of a cation, with the host changing"], "method": "Plane-wave PAW DFT in our DFT code, on a free-standing monolayer that repeats only in its plane, with no symmetry and no vibrations. r²SCAN+rVV10 made 73 rough relaxations in a cell of 36 sites at one k-point, from different sites, remade bonds, random moves and net spins, and from the lowest neutral shapes among 120 relaxations in a learned potential. The search had no starts from the learned potential PET-MAD. In 3,051 other cases its starts gave a neutral form over 0.1 eV (4% of a typical gap) below the other first starts' in 1.0%, and such a form of another defect in 2.4%. That test covered only neutral states. r²SCAN+rVV10 relaxed the lowest few at each charge in the main cell of 108 sites at Γ, and HSE06, which has no dispersion here, relaxed the lowest few of those, and each charge's shape at the next. r²SCAN+rVV10 also tried HSE06's lowest. rev-vdW-DF2 relaxed only r²SCAN+rVV10's lowest, or failing that HSE06's. Each of these three functionals has its own lattice, which is held. Forces were brought under 0.025 eV/Å. The charges from −2 to +2 were tried. The screened hybrid is a single point on HSE06's structure. It is r²SCAN with a share of exact exchange that follows the sheet's calculated screening, from 8% at short range to 100% at long range. Spin–orbit coupling is only in the values that name it, which are single points with any moment along the normal. Each listed charge's lowest state in the main cell was tested by our DFT code's search for lower electronic states. A charged cell is corrected to a lone defect by our own form of the dielectric-slab correction (after Komsa and others, Phys. Rev. X 4, 031044), with r²SCAN+rVV10's static polarisabilities and the far atoms' potentials.", "lab_check_and_known_error": "This kind missed its lab check for levels, sites and ionisation energies, and passed it for the type of doping. The levels were measured by tunnelling in Mo and W dichalcogenides on substrates, while these sheets are free, and are themselves uncertain by 0.1 to 0.35 eV. With spin–orbit shifts added, HSE06's one-electron levels missed 21 measured depths by 0.30 eV on average (14% of the gap, against a mark of 10%), mostly by being shallower, and ordered 87% of clearly different pairs rightly. Its charge transition levels missed 12 by 0.29 eV (15%), the screened hybrid's by 0.27 (14%), and both ordered only 55% rightly. HSE06 had the measured type of doping in 24 of 26 cases, and the site, shape or spin in 10 of 14, some of them measured on thicker crystals, and two hosts' ionisation energies missed by 3% on average. Before doubtful measurements were set aside those were 25 of 29, 10 of 15 and, for three hosts, 6%. No formation energy was checked against a measurement. In r²SCAN+rVV10, and mostly in Mo and W dichalcogenides, a cell about twice as large moved formation energies and levels by 0.02 eV on average (under 1% of the mean energy or gap), though a shallow carrier's can move by 0.2. In that functional VASP repeated 49 formation energies to 0.02 eV on average (0.7% of their mean size), and 99 levels to under 0.01 eV (0.3% of the gap). In 59 cases from across this kind, a search with three times the starts found an HSE06 state that was over 0.1 eV lower (4% of a typical gap) at 10 of 195 charges, by up to 0.85 eV, though at none in a Mo or W dichalcogenide.", "definitions": "A defect counts as named while its guests stay near their sites and no other atom leaves its own by most of a bond. Other defects of the same atoms, such as swaps, weren't searched in full. Charge transition levels are thermodynamic, between the lowest shapes and spins found at each charge, and include the weakly screened energy of charging a sheet in vacuum. Of the band gaps, only the screened hybrid's and G₀W₀'s have that energy too, so a level just beyond another method's edge (a negative depth) can be inside a free sheet's gap. The screened hybrid's depths can be a few tenths of an eV too large, as its gap is mostly wider than G₀W₀'s and lacks spin–orbit coupling. A substrate or a dielectric would narrow the gap, and make donors and acceptors shallower. A carrier spreads over the cell if its mean weight on the outer half of the atoms is over 60% of that on all. A charge that is only such a carrier isn't counted, and a method that doesn't hold a charge has no value for its levels. A defect that is positive at mid-gap acts as a donor, and one that is negative as an acceptor, while a neutral one may still be a deep trap. There two charges are given where a level lies within 0.1 eV, and a neutral defect's spread carrier counts as given up. The screening length is 2π times the in-plane polarisability. One-electron levels are Kohn–Sham eigenvalues above that method's valence band, aligned by the far atoms with no charge correction. They're among the ten bands on either side of the last filled one, less those that spread over the cell. Without spin or spin–orbit coupling each holds two electrons. HSE06's solid reservoirs have r²SCAN+rVV10's cells, which are scaled to its own minimum unless they hold layers, chains or molecules. In a limit that is rich in one of the host's elements, the monolayer sets the other's, and no further compound is considered. A method in which the monolayer is unstable against its elements has no such limits. Heights count from the bent sheet, and nearest atoms are in Å from the defect's middle, with z along the normal. Moments are Hirshfeld's. A small v is a vacancy.", "notes": ["HSE06 suits metals poorly, so its formation energies that rest on metallic Pt are less sure, though the levels don't rest on that. In HSE06, r²SCAN+rVV10 and rev-vdW-DF2 that metal has a cohesion of about 4.9, 6.1 and 5.9 eV an atom.", "In HSE06 the level to the charge +2 lies well inside the valence band, and isn't listed.", "In HSE06 the level to the charge +1 lies well inside the valence band, and isn't listed.", "In the screened hybrid the charge -2 is stable over less than 0.15 eV, which is within the method's error."], "host_values": {"lattice_constants_Å": {"HSE06": [3.771], "r²SCAN+rVV10": [3.755], "rev-vdW-DF2": [3.75]}, "bonds_in_HSE06_Å": {"Hf–Se": [2.68]}, "band_gap_eV": {"HSE06": 1.36, "screened hybrid": 2.06, "r²SCAN+rVV10": 0.95, "rev-vdW-DF2": 0.57, "r²SCAN+rVV10 with spin–orbit coupling": 0.78, "G₀W₀ from r²SCAN, on HSE06's structure": 2.03}, "valence_band_from_the_vacuum_eV": {"HSE06": -6.14, "screened hybrid": -6.49, "r²SCAN+rVV10": -5.9, "rev-vdW-DF2": -5.69, "r²SCAN+rVV10 with spin–orbit coupling": -5.71}, "static_screening_length_in_r²SCAN+rVV10_Å": 133.8, "formation_energy_eV_per_formula_unit": {"HSE06": -4.65, "r²SCAN+rVV10": -4.4, "rev-vdW-DF2": -3.82}}, "formation_energy_when_neutral_eV": {"from fcc Pt and hcp Hf": {"HSE06": 3.77, "r²SCAN+rVV10": 4.03, "rev-vdW-DF2": 3.55}, "on the two limits": "They are lower bounds, since a guest's own compounds with the host's elements may form first, which can raise them by several eV.", "Hf-rich, with Pt from fcc Pt": {"HSE06": 3.77, "r²SCAN+rVV10": 4.03, "rev-vdW-DF2": 3.55}, "Se-rich, with Pt from fcc Pt": {"HSE06": -0.88, "r²SCAN+rVV10": -0.37, "rev-vdW-DF2": -0.28}}, "charge_with_the_Fermi_level_at_mid_gap": {"HSE06": "0", "screened hybrid": "0", "r²SCAN+rVV10": "0", "rev-vdW-DF2": "0"}, "charges_stable_within_the_gap": {"HSE06": [0], "screened hybrid": [0, -1, -2]}, "charge_transition_levels": [{"transition": "(0/-1)", "from_the_vacuum_eV": {"HSE06": -4.72, "screened hybrid": -4.8, "r²SCAN+rVV10": -4.76, "r²SCAN+rVV10 with spin–orbit coupling": -4.74}, "above_the_valence_band_eV": {"HSE06": 1.41, "screened hybrid": 1.7, "r²SCAN+rVV10": 1.14, "r²SCAN+rVV10 with spin–orbit coupling": 0.97}, "below_the_conduction_band_eV": {"HSE06": -0.05, "screened hybrid": 0.36, "r²SCAN+rVV10": -0.19, "r²SCAN+rVV10 with spin–orbit coupling": -0.19}}, {"transition": "(-1/-2)", "from_the_vacuum_eV": {"HSE06": -4.59, "screened hybrid": -4.58, "r²SCAN+rVV10": -4.52, "r²SCAN+rVV10 with spin–orbit coupling": -4.5}, "above_the_valence_band_eV": {"HSE06": 1.55, "screened hybrid": 1.91, "r²SCAN+rVV10": 1.38, "r²SCAN+rVV10 with spin–orbit coupling": 1.21}, "below_the_conduction_band_eV": {"HSE06": -0.19, "screened hybrid": 0.14, "r²SCAN+rVV10": -0.42, "r²SCAN+rVV10 with spin–orbit coupling": -0.43}}], "agreement_of_the_methods": "HSE06, r²SCAN+rVV10 and rev-vdW-DF2 agree on the sign of the formation energy from the elements, and span 0.48 eV, or 12% of the largest. HSE06, screened hybrid, r²SCAN+rVV10 and rev-vdW-DF2 agree on its charge at mid-gap. From the vacuum, the 3 functionals' (0/-1) levels span 0.08 eV, or 6% of HSE06's gap. From the vacuum, the 3 functionals' (-1/-2) levels span 0.07 eV, or 5% of HSE06's gap.", "states": [{"charge": 0, "method": "HSE06", "net_spin_μB": 0, "structure": "One Pt lies on a site of Hf, with 6 Se at 2.55 Å and 1 Hf at 3.73 Å.", "Bader_charges_e": ["Pt +0.18"], "one_electron_levels_in_the_gap_eV": {"HSE06": [], "r²SCAN+rVV10 with spin–orbit coupling": []}, "nearest_atoms": ["Pt 0.00 0.00 0.00", "Se 1.77 1.02 -1.52", "Se -1.77 -1.02 1.52", "Se -1.78 1.02 -1.51", "Se 0.00 2.05 1.51", "Se 1.78 -1.02 1.51", "Se 0.00 -2.05 -1.51", "Hf -1.87 3.23 0.00", "Hf 1.86 -3.23 0.00", "Hf 3.73 0.00 -0.01", "Hf 1.87 3.23 -0.01", "Hf -1.87 -3.23 0.01", "Hf -3.74 0.00 0.01"], "next_states_found": [{"higher_by_eV": {"HSE06": 2.38}, "net_spin_μB": 0, "structure": "One Pt lies 0.22 Å along the normal and 0.77 Å sideways from a site of Hf, with 5 Se at 2.48, 2.51, 2.53, 2.60 and 2.67 Å and 3 Hf at 2.89, 3.12 and 3.69 Å. From it, that site's other neighbours are 1 Se at 3.81 Å. Of the host's atoms, these have drawn together: Se–Se from 3.77 to 2.41 Å. Of the host's atoms, these have drawn apart: Hf–Se from 2.68 to 3.54 Å and Hf–Se from 2.68 to 4.08 Å. The sheet bends by 0.3 Å across the cell."}]}, {"charge": -1, "method": "HSE06", "net_spin_μB": 1, "structure": "One Pt lies on a site of Hf, with 6 Se at 2.54 (×4) and 2.81 (×2) Å and 6 Hf at 3.66 (×2) and 3.70 (×4) Å.", "largest_moments_μB": ["Pt 0.41", "Se 0.18", "Se 0.17"], "Bader_charges_e": ["Pt +0.14"], "one_electron_levels_in_the_gap_eV": {"HSE06": ["0.56: up, filled, 60% on Se, 26% on Pt, 14% on Hf"], "r²SCAN+rVV10 with spin–orbit coupling": ["0.56: filled"]}, "charge_correction_eV": 0.44, "nearest_atoms": ["Pt 0.00 0.00 0.00", "Se 0.05 2.07 1.48", "Se -1.81 0.99 -1.49", "Se -0.05 -2.07 -1.49", "Se 1.81 -0.99 1.49", "Se -1.92 -1.11 1.72", "Se 1.92 1.11 -1.72", "Hf 1.82 -3.17 0.00", "Hf -1.83 3.17 0.00", "Hf 3.69 0.04 -0.14", "Hf -3.70 -0.03 0.14", "Hf 1.87 3.18 -0.14", "Hf -1.88 -3.18 0.14"]}, {"charge": -2, "method": "HSE06", "net_spin_μB": 0, "structure": "One Pt lies 0.11 Å along the normal and 0.42 Å sideways from a site of Hf, with 5 Se at 2.51 (×2), 2.55 (×2) and 2.87 Å and 4 Hf at 3.25 (×2) and 3.62 (×2) Å. From it, that site's other neighbours are 1 Se at 3.62 Å. The sheet bends by 0.3 Å across the cell.", "Bader_charges_e": ["Pt -0.06"], "one_electron_levels_in_the_gap_eV": {"HSE06": ["0.39: filled, 57% on Se, 33% on Pt, 10% on Hf"], "r²SCAN+rVV10 with spin–orbit coupling": ["0.35 (×2): filled"]}, "charge_correction_eV": 1.79, "nearest_atoms": ["Pt 0.00 0.00 0.09", "Se 2.12 -0.72 1.32", "Se 0.44 2.20 1.32", "Se -1.56 1.13 -1.51", "Se 0.20 -1.92 -1.51", "Se -1.81 -1.05 2.05", "Se 2.54 1.47 -2.03", "Hf -1.49 -2.88 0.28", "Hf -3.24 0.15 0.28", "Hf -1.44 3.32 -0.06", "Hf 2.16 -2.91 -0.06", "Hf 4.05 0.29 -0.36", "Hf 2.28 3.37 -0.36"]}], "lowest_neutral_shapes_of_the_search": [{"method": "r²SCAN+rVV10, roughly, in the small cell", "above_the_lowest_eV": 0.0, "net_spin_μB": 0, "structure": "One Pt lies on a site of Hf, with 6 Se at 2.56 Å and 2 Hf at 3.71 Å."}, {"method": "r²SCAN+rVV10, roughly, in the small cell", "above_the_lowest_eV": 2.26, "net_spin_μB": 0, "structure": "One Se lies 0.30 Å beyond the sheet's outer plane of atoms, bridging two atoms, with 1 Pt at 2.39 Å, 1 Se at 2.43 Å and 1 Hf at 2.98 Å. One Pt lies 0.08 Å along the normal and 0.79 Å sideways from a site of Hf, with 5 Se at 2.39, 2.54 (×2), 2.61 and 2.93 Å and 3 Hf at 2.99, 3.19 and 3.51 Å. From it, that site's other neighbours are 1 Se at 3.75 Å. A site of Se is empty, and around it Hf–Hf is 3.96 Å, against 3.75 Å in the perfect sheet. Those two sites are 2.68 Å apart."}], "run_times": ["r²SCAN+rVV10 single point in our DFT code (36 atoms): 17 s on 4 vCPUs (AMD EPYC).", "r²SCAN+rVV10 rough relaxations of the search, up to eight in turn, in our DFT code, 16 runs (36 atoms): 28 to 872 s each on 4 vCPUs (AMD EPYC 9755).", "relaxations with a learned potential, and not DFT (36 atoms): 4 s on one shared H100.", "r²SCAN+rVV10 single point in our DFT code, 6 runs (108 atoms): 94 to 391 s each on 16 vCPUs (AMD EPYC, AMD EPYC 9755).", "r²SCAN+rVV10 relaxation in our DFT code, 8 runs (108 atoms): 251 to 712 s each on 16 vCPUs (AMD EPYC 9755).", "r²SCAN+rVV10 relaxation in our DFT code, in which at least one calculation stopped for want of memory, 3 runs (108 atoms): 558 to 1,070 s each on 16 vCPUs (AMD EPYC 9755).", "r²SCAN+rVV10 relaxation in our DFT code, 3 runs (108 atoms): 22 to 27 s each on one H100.", "HSE06 single point in our DFT code (108 atoms): 14 s on one H200.", "HSE06 relaxation in our DFT code, 11 runs (108 atoms): 13 to 41 s each on one H100.", "HSE06 search for a lower electronic state in our DFT code, 4 runs (108 atoms): 44 to 70 s each on one H100.", "r²SCAN+rVV10 search for a lower electronic state in our DFT code, in which at least one calculation stopped for want of memory, 3 runs (108 atoms): 754 to 853 s each on 16 vCPUs (AMD EPYC 9755).", "r²SCAN+rVV10 search for a lower electronic state in our DFT code, 3 runs (108 atoms): 22 to 28 s each on one H100.", "screened hybrid single point in our DFT code (108 atoms): 45 s on one H200.", "screened hybrid single point with a search for a lower electronic state in our DFT code, 4 runs (108 atoms): 93 to 212 s each on one H100.", "rev-vdW-DF2 single point in our DFT code (108 atoms): 38 s on 16 vCPUs (AMD EPYC).", "rev-vdW-DF2 relaxation with a search for a lower electronic state in our DFT code, 4 runs (108 atoms): 248 to 617 s each on 16 vCPUs (AMD EPYC 9755).", "r²SCAN+rVV10 spin–orbit single point in our DFT code (108 atoms): 25 s on one H200.", "r²SCAN+rVV10 spin–orbit single point with a search for a lower electronic state in our DFT code, 4 runs (108 atoms): 36 to 65 s each on one H100.", "r²SCAN+rVV10 search for a lower electronic state in our DFT code (108 atoms): 1,138 s on 16 vCPUs (AMD EPYC 9755)."]}